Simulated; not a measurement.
{"case": "B in place of Al, Ga or In at the interface of In₀.₅Al₀.₅P on In₀.₅Ga₀.₅P(001)", "method": "The results below are calculated by density functional theory, and not measured. Each follows the name of its functional. The learned potential PET-MAD relaxed 144 starting structures. From its lowest, r²SCAN in our DFT code (PAW, 500 eV, Gaussian smearing of 0.1 eV) relaxed 11 to 0.02 eV/Å on a shifted 3×3 k-mesh, and gave the listed sites' values on 5×5. The cell keeps the clean superlattice's size. HSE06, also in our DFT code, ran on the whole cell at r²SCAN's structures. Its value is its difference from r²SCAN on 3×3, added to r²SCAN's. Taking that on 2×2 instead moves the energies and shifts that are given by up to 0.01 eV. Band edges are the bulk crystal's in the same functional, placed in the cell by the potential at its atoms. For the lower density, only each region's lowest site, and any undistorted rival of a distorted one, were relaxed again by r²SCAN in a wider cell, with spin where they had it and values on 3×3. The meshes leave a change of under about 0.03 eV between the densities unresolved. A site has spin only where a moment is given. Nothing has spin–orbit coupling.", "check_against_measurements": "Eight partition energies, of B, P and As between Si or Ge and SiGe and of Be and Zn at junctions on GaAs and InP, were compared with values worked out from measured concentrations, after scaling to the measured alloy where that differed. r²SCAN had the preferred side right in all eight and missed them by 0.05 eV (root mean square), and HSE06 by 0.07 eV, against 0.12 eV for guessing no preference. Arsenic was tested only against Ge, and the values on Si are means over two ordered alloys, of which that with 25% Ge gave P no preference. No measurement tested the segregation energies to the interface itself, the shifts, the offsets, any interstitial, any other dopant or host, or any other sort of junction.", "numerical_checks": "In 13 cases at such junctions, r²SCAN single points in VASP came within 0.02 eV of our DFT code's for one segregation energy each and any shift, and a finer k-mesh moved those by up to 0.02 eV. A longer search found no lower site for that energy. In eight more, with Li, Na, Cu, Br, Tl, Pb, Sc and Cd, r²SCAN in VASP came within 0.03 eV.", "limits": "This is one ordered interface at 0 K, with one dopant atom in each cell. It has no steps, dislocations, vacancies, clusters or second phases, which can dominate a real sample, and nothing tests whether so much of the dopant would dissolve.", "interface": "Calculated figures here are r²SCAN's, unless another method is named. The cell is a coherent (001) superlattice of 28 Å of In₀.₅Ga₀.₅P and 28 Å of In₀.₅Al₀.₅P, in the zinc-blende structure, at r²SCAN's lattice constant of In₀.₅Ga₀.₅P (a = 5.679 Å). The In₀.₅Al₀.₅P is compressed by 0.1% in the plane. The In₀.₅Ga₀.₅P is an ordered stand-in for the random alloy, in which every P has two In and two Ga neighbours. Its cations have the CuAu order, along an axis in the interface's plane. The In₀.₅Al₀.₅P is an ordered stand-in for the random alloy, in which every P has two In and two Al neighbours. Its cations have the CuAu order, along an axis in the interface's plane. The two crystals share a plane of P at each interface, which is counted with the crystal below it. The atoms and the period were relaxed in r²SCAN from the ideal lattice's sites. No intermixed or stepped interface was tried, and there are no dislocations.", "definitions": "The segregation energy is that of the cell with B on the lowest site found at the interface, less that with it on the lowest found in one side's interior, both in place of Al, Ga or In. It is negative where the dopant prefers the interface, which reaches from about 4.5 Å under the boundary to 3.6 Å over it. The boundary is the height at which In₀.₅Ga₀.₅P, below, meets In₀.₅Al₀.₅P. The energies in sites count from that lowest site at the interface. Every cell is neutral and has one dopant, so in an interior too the dopants form a sheet. Its carriers can pass to the other side, 1 to 2 nm away, so that reference isn't a bulk crystal's at a set Fermi level. The shift is the rise that the dopant gives to the bands of In₀.₅Al₀.₅P against those of In₀.₅Ga₀.₅P, from the electrostatic potential at each side's deep atoms, followed along its slope to the boundary. Only one of the cell's two interfaces is doped. An offset is the edge of In₀.₅Al₀.₅P less that of In₀.₅Ga₀.₅P. Sites that replace different atoms are compared at the chemical potentials that the crystals InP, GaP and AlP set. It wasn't tried in place of P or as an interstitial, where it may lie lower.", "dopant_density_in_1e14_per_cm2": 1.55, "segregation_energy_eV": {"from the interior of In₀.₅Ga₀.₅P": {"r2SCAN": -0.01, "HSE06": 0.0}, "from the interior of In₀.₅Al₀.₅P": {"r2SCAN": -0.09, "HSE06": -0.08}}, "band_offset_shift_eV": {"r2SCAN": -0.01, "HSE06": 0.0}, "lowest_site_at_the_interface": {"relaxed_in": "r2SCAN", "place": "the fourth atomic layer of In₀.₅Ga₀.₅P", "sort": "in place of Ga", "height_over_the_boundary_A": -4.3, "neighbours": "4 P at 2.09 Å", "replaces_atom": 67}, "partition_energy_eV": {"inside In₀.₅Al₀.₅P less inside In₀.₅Ga₀.₅P": {"r2SCAN": 0.09, "HSE06": 0.07}}, "band_offsets_eV": {"r2SCAN": {"clean": {"valence": -0.23, "conduction": 0.32}, "doped": {"valence": -0.24, "conduction": 0.31}}, "HSE06": {"clean": {"valence": -0.23, "conduction": 0.28}, "doped": {"valence": -0.23, "conduction": 0.28}}}, "at_a_lower_density_in_r2SCAN": {"dopant_density_in_1e14_per_cm2": 0.78, "segregation_energy_eV": {"from the interior of In₀.₅Ga₀.₅P": -0.01, "from the interior of In₀.₅Al₀.₅P": -0.09}, "band_offset_shift_eV": 0.0, "neighbours_at_the_interface": "4 P at 2.08 Å"}, "sites": [{"relaxed_in": "r2SCAN", "place": "the interior of In₀.₅Ga₀.₅P", "sort": "in place of Ga", "height_over_the_boundary_A": -15.6, "neighbours": "4 P at 2.09 Å", "replaces_atom": 35, "counts_as_the_interface": false, "energy_eV": {"r2SCAN": 0.01, "HSE06": 0.0}}, {"relaxed_in": "r2SCAN", "place": "the interior of In₀.₅Ga₀.₅P", "sort": "in place of In", "height_over_the_boundary_A": -15.6, "neighbours": "4 P at 2.10 to 2.11 Å", "replaces_atom": 33, "counts_as_the_interface": false, "energy_eV": {"r2SCAN": 0.06}}, {"relaxed_in": "r2SCAN", "place": "the eighth atomic layer of In₀.₅Ga₀.₅P", "sort": "in place of Ga", "height_over_the_boundary_A": -9.9, "neighbours": "4 P at 2.09 Å", "replaces_atom": 51, "counts_as_the_interface": false, "energy_eV": {"r2SCAN": 0.01}}, {"relaxed_in": "r2SCAN", "place": "the fourth atomic layer of In₀.₅Ga₀.₅P", "sort": "in place of In", "height_over_the_boundary_A": -4.3, "neighbours": "4 P at 2.10 to 2.11 Å", "replaces_atom": 65, "counts_as_the_interface": true, "energy_eV": {"r2SCAN": 0.07}, "band_offset_shift_eV": {"r2SCAN": 0.0}}, {"relaxed_in": "r2SCAN", "place": "the fourth atomic layer of In₀.₅Ga₀.₅P", "sort": "in place of Ga", "height_over_the_boundary_A": -4.3, "neighbours": "4 P at 2.09 Å", "replaces_atom": 67, "counts_as_the_interface": true, "energy_eV": {"r2SCAN": 0.0, "HSE06": 0.0}, "band_offset_shift_eV": {"r2SCAN": -0.01, "HSE06": 0.0}}, {"relaxed_in": "r2SCAN", "place": "the second atomic layer of In₀.₅Ga₀.₅P", "sort": "in place of Ga", "height_over_the_boundary_A": -1.4, "neighbours": "4 P at 2.09 Å", "replaces_atom": 75, "counts_as_the_interface": true, "energy_eV": {"r2SCAN": 0.02, "HSE06": 0.02}, "band_offset_shift_eV": {"r2SCAN": -0.02, "HSE06": -0.01}}, {"relaxed_in": "r2SCAN", "place": "the first atomic layer of In₀.₅Al₀.₅P", "sort": "in place of Al", "height_over_the_boundary_A": 1.4, "neighbours": "4 P at 2.09 Å", "replaces_atom": 83, "counts_as_the_interface": true, "energy_eV": {"r2SCAN": 0.07}, "band_offset_shift_eV": {"r2SCAN": -0.02}}, {"relaxed_in": "r2SCAN", "place": "the interior of In₀.₅Al₀.₅P", "sort": "in place of In", "height_over_the_boundary_A": 12.8, "neighbours": "4 P at 2.11 Å", "replaces_atom": 113, "counts_as_the_interface": false, "energy_eV": {"r2SCAN": 0.23}}, {"relaxed_in": "r2SCAN", "place": "the interior of In₀.₅Al₀.₅P", "sort": "in place of Al", "height_over_the_boundary_A": 12.8, "neighbours": "4 P at 2.09 Å", "replaces_atom": 115, "counts_as_the_interface": false, "energy_eV": {"r2SCAN": 0.09, "HSE06": 0.08}}], "change_in_an_electrons_potential_energy": {"about": "In r²SCAN, with the dopant on that lowest site: the median over the other atoms in slices of 4 Å, against the deep atoms of In₀.₅Ga₀.₅P.", "height_over_the_boundary_A": [-26, -22, -18, -14, -10, -6, -1, 2, 6, 10, 14, 18, 22, 26, 28], "eV": [0.0, 0.0, 0.0, 0.0, 0.01, 0.01, 0.01, 0.01, 0.0, 0.0, 0.0, 0.0, 0.0, 0.0, 0.0]}, "structures": {"about": "Cartesian positions in Å, both relaxed in r²SCAN. The doped one has the lowest site at the interface, and began from PET-MAD's relaxed structure. Atoms count from 1.", "cell": [[8.032, 0.0, 0.0], [0.0, 8.032, 0.0], [0.0, 0.0, 56.7948]], "boundary_z": 27.65, "clean": ["In 0.000 -0.001 0.709", "In 4.016 4.017 0.709", "Ga 4.015 0.001 0.718", "Ga 0.000 4.015 0.718", "P 2.092 -0.088 2.131", "P 6.108 3.928 2.131", "P 5.939 0.087 2.131", "P 1.923 4.103 2.131", "In 2.006 2.008 3.546", "In 6.024 6.024 3.546", "Ga 2.008 6.024 3.549", "Ga 6.022 2.008 3.549", "P 4.099 1.923 4.965", "P 0.085 5.938 4.965", "P 3.931 6.111 4.965", "P -0.088 2.094 4.965", "In -0.001 0.000 6.382", "In 4.013 4.017 6.383", "Ga 4.015 0.001 6.382", "Ga -0.002 4.016 6.383", "P 2.093 -0.084 7.800", "P 6.108 3.932 7.800", "P 5.936 0.088 7.800", "P 1.920 4.103 7.800", "In 2.003 2.009 9.218", "In 6.021 6.026 9.218", "Ga 2.006 6.026 9.217", "Ga 6.019 2.010 9.217", "P 4.098 1.927 10.635", "P 0.083 5.941 10.635", "P 3.927 6.114 10.635", "P -0.090 2.097 10.635", "In -0.005 0.003 12.053", "In 4.010 4.020 12.053", "Ga 4.011 0.005 12.052", "Ga -0.005 4.019 12.052", "P 2.089 -0.079 13.470", "P 6.104 3.936 13.470", "P 5.933 0.092 13.470", "P 1.916 4.108 13.471", "In 2.001 2.014 14.888", "In 6.017 6.030 14.887", "Ga 2.002 6.031 14.888", "Ga 6.017 2.014 14.887", "P 4.095 1.931 16.305", "P 0.079 5.945 16.305", "P 3.924 6.118 16.305", "P -0.093 2.101 16.305", "In -0.006 0.007 17.723", "In 4.009 4.025 17.724", "Ga 4.009 0.009 17.723", "Ga -0.008 4.023 17.723", "P 2.088 -0.077 19.141", "P 6.103 3.939 19.141", "P 5.931 0.095 19.140", "P 1.914 4.110 19.140", "In 2.003 2.016 20.559", "In 6.019 6.033 20.559", "Ga 2.002 6.032 20.558", "Ga 6.018 2.016 20.558", "P 4.097 1.931 21.976", "P 0.081 5.945 21.976", "P 3.924 6.117 21.976", "P -0.092 2.100 21.976", "In -0.002 0.006 23.395", "In 4.012 4.024 23.395", "Ga 4.012 0.008 23.391", "Ga -0.005 4.022 23.392", "P 2.093 -0.081 24.811", "P 6.108 3.936 24.811", "P 5.933 0.088 24.809", "P 1.916 4.102 24.810", "In 2.009 2.010 26.233", "In 6.024 6.029 26.233", "Ga 2.007 6.026 26.224", "Ga 6.024 2.011 26.223", "P 4.107 1.921 27.649", "P 0.090 5.936 27.649", "P 3.925 6.110 27.648", "P -0.090 2.093 27.648", "In 0.003 -0.001 29.070", "In 4.018 4.015 29.071", "Al 4.018 -0.002 29.066", "Al 0.001 4.014 29.065", "P 2.102 -0.095 30.490", "P 6.117 3.923 30.490", "P 5.936 0.083 30.490", "P 1.918 4.098 30.490", "In 2.013 2.001 31.914", "In 6.028 6.019 31.915", "Al 2.011 6.017 31.911", "Al 6.028 2.003 31.911", "P 4.112 1.911 33.335", "P 0.095 5.926 33.335", "P 3.929 6.106 33.335", "P -0.086 2.091 33.335", "In 0.005 -0.007 34.757", "In 4.020 4.008 34.758", "Al 4.022 -0.008 34.756", "Al 0.004 4.008 34.757", "P 2.104 -0.099 36.179", "P 6.119 3.917 36.179", "P 5.939 0.081 36.179", "P 1.922 4.098 36.180", "In 2.014 1.999 37.602", "In 6.029 6.015 37.602", "Al 2.014 6.016 37.601", "Al 6.029 1.999 37.601", "P 4.112 1.910 39.024", "P 0.096 5.926 39.024", "P 3.931 6.107 39.024", "P -0.085 2.091 39.024", "In 0.004 -0.007 40.446", "In 4.019 4.009 40.446", "Al 4.021 -0.008 40.447", "Al 0.003 4.009 40.446", "P 2.103 -0.096 41.868", "P 6.117 3.920 41.868", "P 5.938 0.085 41.869", "P 1.921 4.101 41.868", "In 2.010 2.003 43.290", "In 6.026 6.019 43.291", "Al 2.010 6.019 43.290", "Al 6.027 2.003 43.291", "P 4.109 1.914 44.712", "P 0.092 5.930 44.712", "P 3.928 6.111 44.713", "P -0.088 2.096 44.714", "In 0.000 -0.004 46.135", "In 4.015 4.013 46.134", "Al 4.017 -0.002 46.135", "Al 0.000 4.014 46.135", "P 2.098 -0.090 47.557", "P 6.114 3.926 47.557", "P 5.935 0.091 47.558", "P 1.918 4.107 47.557", "In 2.007 2.008 48.979", "In 6.024 6.025 48.979", "Al 2.008 6.024 48.980", "Al 6.024 2.009 48.980", "P 4.106 1.918 50.401", "P 0.090 5.934 50.402", "P 3.926 6.117 50.402", "P -0.091 2.101 50.402", "In 0.000 0.001 51.822", "In 4.015 4.017 51.822", "Al 4.016 0.002 51.826", "Al -0.001 4.018 51.826", "P 2.096 -0.091 53.247", "P 6.112 3.926 53.247", "P 5.935 0.094 53.246", "P 1.919 4.109 53.246", "In 2.008 2.009 54.666", "In 6.023 6.026 54.666", "Al 2.007 6.025 54.671", "Al 6.024 2.010 54.672", "P 4.102 1.918 56.089", "P 0.085 5.933 56.088", "P 3.929 6.115 56.088", "P -0.087 2.098 56.088"], "doped": ["In 0.018 -0.035 0.744", "In 4.034 3.981 0.744", "Ga 4.035 -0.035 0.753", "Ga 0.019 3.981 0.752", "P 2.110 -0.122 2.172", "P 6.127 3.894 2.171", "P 5.959 0.052 2.172", "P 1.942 4.068 2.172", "In 2.025 1.973 3.594", "In 6.043 5.989 3.594", "Ga 2.026 5.989 3.597", "Ga 6.042 1.973 3.597", "P 4.119 1.888 5.018", "P 0.103 5.903 5.020", "P 3.949 6.075 5.018", "P -0.067 2.060 5.020", "In 0.018 -0.034 6.443", "In 4.034 3.982 6.442", "Ga 4.034 -0.034 6.441", "Ga 0.018 3.982 6.446", "P 2.112 -0.120 7.865", "P 6.125 3.896 7.869", "P 5.955 0.052 7.865", "P 1.942 4.068 7.869", "In 2.028 1.972 9.290", "In 6.039 5.992 9.290", "Ga 2.027 5.992 9.291", "Ga 6.040 1.972 9.291", "P 4.119 1.885 10.719", "P 0.103 5.907 10.710", "P 3.948 6.080 10.719", "P -0.068 2.058 10.710", "In 0.017 -0.034 12.137", "In 4.033 3.982 12.136", "Ga 4.033 -0.034 12.152", "Ga 0.017 3.982 12.127", "P 2.102 -0.120 13.572", "P 6.131 3.897 13.552", "P 5.964 0.053 13.572", "P 1.935 4.068 13.552", "In 2.015 1.984 14.986", "In 6.052 5.981 14.986", "Ga 2.017 5.979 14.987", "Ga 6.050 1.986 14.987", "P 4.119 1.897 16.390", "P 0.102 5.878 16.430", "P 3.948 6.066 16.389", "P -0.067 2.085 16.430", "In 0.018 -0.034 17.805", "In 4.034 3.982 17.823", "Ga 4.034 -0.034 17.790", "Ga 0.018 3.981 17.913", "P 2.120 -0.114 19.205", "P 6.077 3.881 19.312", "P 5.948 0.043 19.205", "P 1.991 4.080 19.312", "In 2.067 1.935 20.677", "In 6.003 6.027 20.677", "Ga 2.083 6.057 20.693", "Ga 5.986 1.904 20.693", "P 4.096 1.668 22.199", "P 0.111 5.908 22.016", "P 3.974 6.290 22.199", "P -0.073 2.051 22.016", "In 0.020 -0.037 23.421", "In 4.036 3.979 23.397", "B 4.035 -0.037 23.407", "Ga 0.019 3.979 23.404", "P 2.331 -0.097 24.617", "P 6.126 3.889 24.796", "P 5.740 0.022 24.616", "P 1.945 4.068 24.795", "In 2.066 1.931 26.141", "In 6.007 6.026 26.140", "Ga 2.096 6.040 26.117", "Ga 5.977 1.916 26.116", "P 4.120 1.876 27.610", "P 0.124 5.947 27.505", "P 3.953 6.079 27.610", "P -0.083 2.008 27.505", "In 0.021 -0.038 28.995", "In 4.038 3.978 29.015", "Al 4.037 -0.038 29.025", "Al 0.021 3.978 28.905", "P 2.111 -0.126 30.432", "P 6.164 3.890 30.391", "P 5.964 0.050 30.432", "P 1.911 4.066 30.391", "In 2.020 1.980 31.842", "In 6.056 5.975 31.842", "Al 2.019 5.977 31.838", "Al 6.056 1.979 31.838", "P 4.129 1.888 33.258", "P 0.113 5.891 33.278", "P 3.947 6.068 33.258", "P -0.070 2.064 33.278", "In 0.022 -0.038 34.699", "In 4.038 3.978 34.698", "Al 4.038 -0.038 34.682", "Al 0.022 3.978 34.707", "P 2.125 -0.128 36.120", "P 6.134 3.888 36.129", "P 5.951 0.052 36.120", "P 1.942 4.068 36.129", "In 2.032 1.967 37.553", "In 6.044 5.989 37.553", "Al 2.032 5.988 37.552", "Al 6.044 1.968 37.552", "P 4.128 1.879 38.982", "P 0.112 5.898 38.979", "P 3.947 6.078 38.982", "P -0.069 2.059 38.979", "In 0.022 -0.038 40.409", "In 4.038 3.978 40.409", "Al 4.038 -0.038 40.411", "Al 0.022 3.978 40.406", "P 2.119 -0.128 41.838", "P 6.137 3.888 41.836", "P 5.956 0.053 41.838", "P 1.939 4.069 41.836", "In 2.029 1.971 43.265", "In 6.045 5.986 43.265", "Al 2.029 5.986 43.265", "Al 6.046 1.971 43.265", "P 4.127 1.881 44.693", "P 0.111 5.896 44.694", "P 3.947 6.077 44.693", "P -0.069 2.062 44.694", "In 0.021 -0.037 46.121", "In 4.037 3.979 46.121", "Al 4.037 -0.037 46.121", "Al 0.021 3.979 46.122", "P 2.119 -0.127 47.549", "P 6.135 3.889 47.550", "P 5.954 0.054 47.549", "P 1.939 4.070 47.550", "In 2.028 1.971 48.978", "In 6.044 5.988 48.978", "Al 2.028 5.988 48.978", "Al 6.044 1.971 48.978", "P 4.126 1.881 50.406", "P 0.110 5.897 50.406", "P 3.946 6.079 50.406", "P -0.070 2.063 50.406", "In 0.020 -0.036 51.833", "In 4.036 3.980 51.833", "Al 4.036 -0.036 51.836", "Al 0.020 3.980 51.836", "P 2.116 -0.127 53.263", "P 6.132 3.889 53.263", "P 5.955 0.056 53.263", "P 1.939 4.072 53.263", "In 2.027 1.972 54.688", "In 6.043 5.988 54.688", "Al 2.027 5.988 54.693", "Al 6.043 1.972 54.693", "P 4.121 1.882 56.117", "P 0.105 5.898 56.116", "P 3.949 6.079 56.117", "P -0.067 2.063 56.116"]}, "run_times": ["r²SCAN relaxation in our DFT code, 12 runs (160 atoms): 128 to 214 s each on 16 vCPUs (AMD EPYC, Intel Xeon).", "search of the dopant's sites with the learned potential PET-MAD (160 atoms): 229 s on 16 vCPUs (Intel Xeon).", "r²SCAN single point in our DFT code, 23 runs (2 to 160 atoms): 5 to 322 s each on 16 vCPUs (AMD EPYC).", "HSE06 single point in our DFT code, 9 runs (160 atoms): 73 to 234 s each on 32 vCPUs (AMD EPYC).", "HSE06 single point in our DFT code, 3 runs (2 to 160 atoms): 8 to 191 s each on 16 vCPUs (AMD EPYC).", "r²SCAN relaxation in our DFT code, 4 runs (320 atoms): 130 to 233 s each on 32 vCPUs (AMD EPYC).", "r²SCAN single point in our DFT code, 4 runs (320 atoms): 157 to 317 s each on 32 vCPUs (AMD EPYC).", "r²SCAN band edges of a bulk crystal in our DFT code, 4 runs (8 atoms): 6 to 13 s each on 16 vCPUs (AMD EPYC).", "HSE06 band edges of a bulk crystal in our DFT code, 2 runs (8 atoms): 25 to 29 s each on 16 vCPUs (AMD EPYC)."]}